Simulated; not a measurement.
{"material": "amorphous Sb₂₇Ge₇Te₆₆", "nominal_atomic_percent": {"Ge": 7.0, "Sb": 27.0, "Te": 66.0}, "how_its_cells_were_made": "A learned potential (a NEP) cooled 6 melts of about 100 atoms (starting temperature 1200 K) at 0.7 to 2.1 K/ps, under 0.3 GPa, and another, PET-MAD, annealed them. VASP, in r²SCAN+rVV10 without spin, then relaxed each glass's atoms and volume at 0 K. The melts were cooled under a load, which was chosen to bring six trial glasses near their measured densities. So fast a quench leaves more disorder than a real glass has, and the composition may really crystallise or unmix.", "cell": "Number 1 of 6. One cell's values scatter about the glass's.", "atoms_in_the_cell": {"Ge": 7, "Sb": 26, "Te": 64}, "structure": {"method": "A learned potential's quench, last relaxed in r²SCAN+rVV10 by our DFT code.", "cubic_cell_side_angstrom": 15.134, "positions_angstrom": {"Ge": [[2.2, 5.87, 2.06], [8.11, 11.87, 12.29], [13.71, 1.61, 5.86], [0.18, 9.17, 4.82], [7.26, 14.25, 8.51], [4.36, 1.69, 8.28], [1.11, 5.06, 10.61]], "Sb": [[13.33, 12.18, 7.19], [4.77, 7.3, 14.39], [11.0, 15.13, 14.5], [5.91, 4.56, 2.28], [7.62, 12.37, 4.64], [0.07, 0.07, 13.24], [14.88, 5.02, 4.71], [2.57, 13.69, 13.92], [14.02, 1.64, 1.86], [8.64, 3.22, 14.01], [2.16, 11.04, 7.97], [10.83, 14.93, 7.14], [9.93, 1.03, 3.29], [12.82, 7.37, 1.63], [14.14, 11.15, 1.36], [10.94, 9.99, 4.65], [11.89, 9.73, 13.37], [6.98, 14.44, 0.64], [4.39, 11.2, 12.8], [5.57, 1.14, 11.97], [3.44, 4.18, 7.63], [9.72, 6.09, 4.85], [7.86, 8.37, 1.98], [0.64, 8.01, 13.63], [4.56, 9.55, 5.35], [4.38, 0.32, 4.08]], "Te": [[9.41, 6.05, 1.95], [3.09, 0.91, 10.47], [13.56, 0.64, 8.23], [12.9, 12.66, 10.23], [9.94, 2.49, 7.15], [10.07, 3.11, 11.4], [14.49, 3.51, 12.02], [12.94, 9.99, 10.57], [6.81, 3.91, 4.94], [4.61, 8.58, 11.53], [3.35, 3.44, 2.45], [9.71, 14.31, 9.62], [8.0, 5.51, 10.79], [8.13, 8.28, 5.34], [0.64, 13.38, 10.05], [14.39, 10.97, 13.63], [4.24, 0.7, 14.62], [13.42, 11.37, 4.34], [3.51, 8.53, 7.78], [6.26, 13.26, 11.02], [9.52, 6.25, 13.0], [1.71, 14.91, 3.03], [12.06, 3.68, 5.75], [11.49, 10.02, 1.28], [8.19, 8.49, 14.18], [8.74, 9.81, 10.81], [0.24, 4.4, 8.2], [14.76, 4.83, 1.88], [6.05, 3.9, 13.12], [8.06, 14.96, 5.63], [12.27, 7.51, 5.04], [7.39, 1.88, 1.89], [12.14, 6.82, 9.74], [0.69, 2.44, 14.54], [13.73, 14.26, 0.34], [1.82, 11.03, 10.87], [2.24, 11.03, 4.67], [9.6, 6.67, 8.72], [6.0, 11.52, 6.85], [0.96, 2.41, 5.06], [2.13, 12.66, 1.36], [8.29, 0.43, 13.32], [6.87, 1.8, 9.05], [3.68, 14.78, 6.77], [1.96, 6.63, 4.93], [14.78, 9.75, 7.7], [6.81, 11.4, 14.54], [5.79, 5.63, 6.84], [6.34, 9.38, 9.46], [2.45, 5.68, 14.12], [0.44, 7.58, 10.79], [10.56, 12.52, 12.96], [9.66, 13.67, 1.97], [12.9, 4.13, 9.53], [3.29, 9.67, 14.97], [13.1, 6.89, 13.87], [10.78, 11.0, 7.31], [5.33, 12.95, 3.05], [5.12, 7.4, 2.33], [11.42, 2.56, 1.09], [12.14, 1.22, 12.12], [0.27, 8.63, 1.86], [12.8, 15.02, 4.09], [3.72, 4.95, 10.31]]}}, "density": {"method": "The volume that VASP's r²SCAN+rVV10 gave after the learned potential's quench.", "known_error": "It was about 4% under the measured density in 32 chalcogenide glasses and films.", "g_per_cm3": 5.67}, "thermal_conductivity": {"method": "Calculated by the harmonic theory of Allen and Feldman, in r²SCAN+rVV10 without spin, by our plane-wave PAW DFT code. That relaxed the cell's atoms again at its volume, to 0.003 eV/Å, and found its force constants by perturbation theory, at 300 eV and Γ. They were interpolated to 4×4×4 wavevectors, with the long-ranged forces of the Born charges. A mode's diffusivity sums its couplings to the others by the heat flux, and we gave that sum's delta function a Gaussian's standard deviation of 0.27 meV, which is four spacings of the lower half of the modes. The modes have Bose–Einstein statistics, and the structure is frozen at every temperature. Anharmonicity, the long free paths of sound waves, any electrons' heat and a film's interfaces are left out.", "known_error": "It usually reads low, and it failed its check on changes. For about 35 chalcogenide glasses and films at room temperature, it gave a median of about 0.75 of the measured value, and 0.6 to 1.15 for eight in ten. Most bulk selenides read about 0.7, as did Ge₂Sb₂Te₅, the best-measured film, while one laboratory's films and two Te-rich glasses mostly read high. It followed the changes among bulk Ge–Ga–Se glasses, but among like tellurides it did worse than assuming none. Other temperatures are unchecked, and many such glasses soften or crystallise below 600 K.", "cautions": ["Some of these results are doubtful; see the notes after them."], "at_300_k_w_per_m_k": 0.152, "along_x_y_and_z_at_300_k_w_per_m_k": [0.149, 0.146, 0.161], "by_temperature_w_per_m_k": {"100 K": 0.143, "150 K": 0.148, "200 K": 0.15, "250 K": 0.152, "300 K": 0.152, "400 K": 0.153, "500 K": 0.153, "600 K": 0.153}, "notes_on_the_results": {"cautions": ["In this cell, some interpolated modes away from Γ are imaginary, and are left out."]}}, "dielectric_response": {"method": "Perturbation theory in r²SCAN+rVV10 by our DFT code, on one shifted k-point, with the ions' part from the harmonic modes at Γ. One soft mode can dominate that part in a cell.", "known_error": "These weren't checked against measurements, and defect levels in a quenched cell's gap can inflate them. In 99 chalcogenide cells the electronic constant was a median 6% above that of a method in VASP, and the static one 9%. In this cell, the program warned that the k-points may be too few for this response.", "electronic_dielectric_constant": 19.1, "static_dielectric_constant": 45.2, "mean_born_charges_e": {"Ge": 2.46, "Sb": 3.53, "Te": -1.7}}, "notes_on_the_results": {"remarks": ["4 of the 6 melts showed Bragg peaks at first, and ended amorphous only when cooled again, faster."]}, "run_times": ["r²SCAN+rVV10 relaxation, perturbation theory with a field and Allen–Feldman sums in our DFT code (97 atoms): 3,044 s on 16 vCPUs (AMD EPYC)."]}